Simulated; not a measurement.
{"formula": "Ba2TeS", "space_group": "P4/mmm", "property": "relaxed structure and formation energy", "method": {"name": "r²SCAN+rVV10", "program": "dft"}, "notes": ["A learned potential took the relaxation's first steps, and DFT finished it. No distortion of lower symmetry was looked for, except any that an order of spins or orbitals brings, so the crystal may be unstable against one.", "The values with spin–orbit coupling rest on a further run, with no atom moved. All the others leave it out.", "The hull is built from a list of measured and predicted phases of these elements, in the same method. Most of those were relaxed by a learned potential and then loosely by DFT, which in a few left the potential's cell as it was.", "A label such as Ba1 counts that element's sites, in the structure's order.", "The formation energy is relative to bcc Ba, trigonal Te and orthorhombic S₈.", "The gap in r²SCAN+rVV10 is typically 20 to 30% too narrow, by our tests.", "With spin–orbit coupling a gap in r²SCAN+rVV10 is usually too narrow, so it needn't be nearer the real one than the gap without."], "caution": "Some of these results are doubtful; see the notes after them.", "values": {"formation_energy_eV_per_atom": -2.188, "energy_above_hull_meV_per_atom": 93, "cohesive_energy_eV_per_atom": 4.7, "band_gap_eV": 2.06, "gap_is_direct": true, "least_direct_gap_eV": 2.06, "density_g_per_cm3": 4.71, "volume_Å3_per_atom": 38.27, "magnetic_order": "none", "formation_energy_with_spin_orbit_eV_per_atom": -2.185, "band_gap_with_spin_orbit_eV": 1.81, "least_direct_gap_with_spin_orbit_eV": 1.81, "dimensions_of_bonding": 3, "is_polar": false, "nearest_neighbours_Å": {"Ba–S": 3.37, "Ba–Te": 3.37}, "neighbours": {"Ba1": "4 S at 3.37 Å and 2 Te at 3.37 Å [BaS₄Te₂ octahedron]", "Ba2": "4 Te at 3.37 Å and 2 S at 3.37 Å [BaTe₄S₂ octahedron]", "Te": "6 Ba at 3.37 Å", "S": "6 Ba at 3.37 Å"}, "lowest_mixture_of_other_formulas": [{"formula": "BaS", "space_group": "Fm-3m", "share_of_atoms": 0.5, "formation_energy_eV_per_atom": -2.448, "structure_is_from": "the Materials Project"}, {"formula": "BaTe", "space_group": "Fm-3m", "share_of_atoms": 0.5, "formation_energy_eV_per_atom": -2.114, "structure_is_from": "the Materials Project"}], "energy_above_that_mixture_meV_per_atom": 93}, "structure": {"cell": {"a": 4.764, "c": 6.744}, "sites": [["Ba", "1a", 0, 0, 0], ["Ba", "1d", 0.5, 0.5, 0.5], ["Te", "1b", 0, 0, 0.5], ["S", "1c", 0.5, 0.5, 0]], "relaxed_in": "r²SCAN+rVV10", "before_relaxation": {"source": "a calculated one from the Open Quantum Materials Database", "space_group": "P4/mmm", "cell": {"a": 4.805, "c": 6.809}, "sites": [["Ba", "1a", 0, 0, 0], ["Ba", "1d", 0.5, 0.5, 0.5], ["Te", "1b", 0, 0, 0.5], ["S", "1c", 0.5, 0.5, 0]]}}, "notes_on_the_results": {"notes": ["Through its 2 Te and 4 S, Ba1 shares edges with 12 Ba, and corners with 6 Ba (Ba–S/Te–Ba 180°). Through its 4 Te and 2 S, Ba2 shares edges with 12 Ba, and corners with 6 Ba (Ba–Te/S–Ba 180°).", "Another structure of this formula, one from Alexandria in space group R-3m, lies 62 meV per atom below the crystal. That structure has a formation energy of −2.250 eV per atom and 37.6 Å³ per atom, and is listed with 4 atoms in its primitive cell. On its own mesh of k-points, that structure's gap is 1.9 eV in r²SCAN+rVV10.", "No moments survive from a start with parallel spins.", "The band gap is direct, at Γ."], "on_the_method": {"known_error": "On compounds with a large volume per atom in our tests, it missed measured formation enthalpies by 0.06 eV per atom and volumes by 1.7% on average. Its competing phases and elements may have used any of our builds. Put on one zero, their energies agreed within 0.13 meV per atom in nine of ten, but about one magnetic run in fifty ended in another state."}}, "run_times": {"relaxation_and_ground_state": ["The learned potential PET-MAD, first guess at the structure, which DFT may not use (4 atoms): 17 s on 4 vCPUs (AMD EPYC).", "r²SCAN+rVV10 single point, 2 runs (4 atoms): 3 s (36 k-points) and 7 s (64 k-points, spin-polarised) on 4 vCPUs (AMD EPYC).", "r²SCAN+rVV10 relaxation, 2 runs (4 atoms): 8 s (256 k-points, 3 steps) and 9 s (64 k-points, 4 steps) on 4 vCPUs (AMD EPYC).", "r²SCAN+rVV10 single point with band energies, 2 runs (4 atoms, 64 k-points): 3 s (bands at 6 k-points) and 5 s (bands at 61 k-points) on 4 vCPUs (AMD EPYC).", "r²SCAN+rVV10+SOC single point with band energies (4 atoms, 36 k-points, bands at 10 k-points): 5 s on 4 vCPUs (AMD EPYC).", "r²SCAN+rVV10+SOC single point with band energies (4 atoms, 36 k-points, with a search for the band edges over many further k-points): 4 s on 16 vCPUs (AMD EPYC).", "Together these used 4.9 vCPU-minutes."]}}